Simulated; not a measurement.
{"formula": "MgAs2", "space_group": "P2_1/c", "property": "Bader charges", "method": {"name": "r²SCAN+rVV10, with Bader's analysis of the density", "program": "our DFT code", "known_error": "In our tests on over 100 crystals, our DFT code's and VASP's mean charges of an element differed by 0.01 e in the median, and by about 0.3 e at most, in perchlorates, where our DFT code's match a calculation with all the electrons."}, "notes": ["Sites are numbered by element in the order of the structure's list, and are given only where an element's atoms differ by 0.05 e or more.", "A Bader charge is not an oxidation state: in a salt it's usually smaller, and in an alloy it also counts how the atoms share the space.", "Our own script averages the atoms' charges, and gives any maximum of the density on a bond between two like atoms of a non-metal or metalloid to those atoms."], "caution": "The crystal's structure or ground state is in some doubt; see the notes after the results.", "values": {"mean_charges_e": {"Mg": 1.58, "As": -0.79}, "charges_of_unlike_sites_e": {"As1": -0.86, "As2": -0.77, "As3": -0.76, "As4": -0.78}, "mean_basin_volumes_Å3": {"Mg": 7.6, "As": 35.9}}, "structure": {"cell": {"a": 9.759, "b": 7.988, "c": 8.343, "beta": 102.45}, "sites": [["Mg", "4e", 0.0732, 0.2498, 0.3881], ["Mg", "4e", 0.3862, 0.608, 0.2235], ["As", "4e", 0.0848, 0.7321, 0.9016], ["As", "4e", 0.2332, 0.5202, 0.4403], ["As", "4e", 0.2507, 0.5032, 0.9267], ["As", "4e", 0.379, 0.5624, 0.713]], "relaxed_in": "r²SCAN+rVV10", "starting_structure": "a guess, made by putting other elements into another crystal's structure, and relaxing or resizing it with learned potentials"}, "ground_state": {"method": "r²SCAN+rVV10", "program": "our DFT code", "energy_above_hull_meV_per_atom": 87, "magnetic_order": "none"}, "notes_on_the_results": {"notes": ["The remaining notes are on the crystal's structure and ground state.", "Another structure of this formula, one from Alexandria in space group I4_122, lies 39 meV per atom below the crystal.", "At its size, the gap in r²SCAN+rVV10 is typically 20 to 40% too narrow, by our tests, and can be under half the real one."]}, "run_times": {"this_property": ["Our DFT code, r²SCAN+rVV10 single point with Bader charges (24 atoms, 60 k-points): 30 s on 16 vCPUs (AMD EPYC)."]}}